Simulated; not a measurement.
{"formula": "Fe3Rh3Pd2", "space_group": "Immm", "property": "relaxed structure and formation energy", "method": {"name": "r²SCAN", "program": "dft", "known_error": "On magnetic metals in our tests, it missed measured formation enthalpies by 0.08 eV per atom and volumes by 2% on average. Its competing phases and elements may have used any of our builds. Put on one zero, their energies agreed within 0.13 meV per atom in nine of ten, but about one magnetic run in fifty ended in another state."}, "notes": ["A learned potential took the relaxation's first steps, and DFT finished it. No distortion of lower symmetry was looked for, except any that an order of spins or orbitals brings, so the crystal may be unstable against one.", "The hull is built from a list of measured and predicted phases of these elements, in the same method. Most of those were relaxed by a learned potential and then loosely by DFT, which in a few left the potential's cell as it was.", "In our tests the cohesive energies of 22 transition metals missed by 0.4 eV per atom on average, and a compound carries its elements' errors in proportion.", "The states at the Fermi level are averaged over about 0.1 eV.", "A label such as Fe1 counts that element's sites, in the structure's order.", "The formation energy is relative to ferromagnetic bcc Fe, fcc Rh and fcc Pd (ferromagnetic in r²SCAN, unlike the real metal; the moments lower that metal by about 10 meV per Pd atom).", "Our list of phases has no other structure of this formula, so none was compared.", "r²SCAN puts the magnetic metals Cr, Fe and Co too low in energy beside many of their compounds, so one that has been made can seem unstable, most of all where that element is among its competing phases. In our tests, the formation energies of CoSb, Co₂P, Zr₂Co, HfCo₂, FeGe, FeSi and Cr₃Si lay about 0.1 to 0.2 eV per atom above measured ones, but those of Pt's alloys with Cr or Fe (CrPt₃, FePt, FePt₃ and Fe₃Pt) lay about as far below.", "The calculation leaves out spin–orbit coupling, which is strong on Rh, and can change or remove the moments, and with them the order and any gap.", "r²SCAN can give a metal moments that are too large, or that the real one lacks, and can choose the wrong order."], "caution": "Some of these results are doubtful; see the notes after them.", "values": {"formation_energy_eV_per_atom": -0.144, "energy_above_hull_meV_per_atom": 50, "cohesive_energy_eV_per_atom": 4.96, "band_gap_eV": 0.0, "states_at_fermi_level_per_eV_per_atom": 0.56, "unenhanced_sommerfeld_coefficient_mJ_per_K2_per_mol_of_atoms": 1.32, "density_g_per_cm3": 10.29, "volume_Å3_per_atom": 13.9, "magnetic_order": "ferromagnetic", "kind_of_order_is_decided_in_this_method": true, "net_moment_μB_per_formula_unit": 14.08, "dimensions_of_bonding": 3, "is_polar": false, "nearest_neighbours_Å": {"Fe–Pd": 2.49, "Fe–Rh": 2.56}, "neighbours": {"Fe1": "8 Rh (4 at 2.56 and 4 at 2.63 Å) and 4 Fe at 2.98 Å", "Fe2": "2 Pd at 2.49 Å, 6 Rh (2 at 2.58 and 4 at 2.63 Å) and 2 Fe at 2.98 Å", "Rh1": "8 Fe (4 at 2.58 and 4 at 2.63 Å) and 6 Rh (4 at 2.96 and 2 at 3.07 Å)", "Rh2": "6 Fe (2 at 2.56 and 4 at 2.63 Å), 4 Pd (2 at 2.86 and 2 at 2.91 Å) and 4 Rh (2 at 2.96 and 2 at 3.07 Å)", "Pd": "2 Fe at 2.49 Å, 6 Pd (4 at 2.66 and 2 at 3.07 Å) and 4 Rh (2 at 2.86 and 2 at 2.91 Å)"}, "lowest_mixture_of_other_formulas": [{"formula": "FeRh", "space_group": "Pm-3m", "share_of_atoms": 0.583, "formation_energy_eV_per_atom": -0.235, "structure_is_from": "the Materials Project"}, {"formula": "Fe2Pd7", "space_group": "Fmmm", "share_of_atoms": 0.321, "formation_energy_eV_per_atom": -0.157, "structure_is_by_analogy": true}, {"formula": "FeRh7", "space_group": "Fm-3m", "share_of_atoms": 0.095, "formation_energy_eV_per_atom": -0.065, "structure_is_from": "Alexandria"}], "energy_above_that_mixture_meV_per_atom": 50}, "structure": {"cell": {"a": 3.07, "b": 4.261, "c": 17.002}, "sites": [["Fe", "2a", 0, 0, 0], ["Fe", "4j", 0.5, 0, 0.3779], ["Rh", "2c", 0.5, 0.5, 0], ["Rh", "4j", 0.5, 0, 0.1207], ["Pd", "4i", 0, 0, 0.2625]], "relaxed_in": "r²SCAN", "before_relaxation": {"source": "a calculated one from the Alexandria database", "space_group": "Immm", "cell": {"a": 3.694, "b": 3.87, "c": 15.547}, "sites": [["Fe", "2a", 0, 0, 0], ["Fe", "4j", 0.5, 0, 0.379], ["Rh", "2c", 0.5, 0.5, 0], ["Rh", "4j", 0.5, 0, 0.1211], ["Pd", "4i", 0, 0, 0.2516]]}}, "notes_on_the_results": {"notes": ["In a separate calculation of its elastic constants at 0 K, a strain lowered the structure's energy, so it came out mechanically unstable. These values are for it undistorted.", "The crystal's relaxation moved far from the starting structure."]}, "run_times": {"relaxation_and_ground_state": ["The learned potential PET-OMat, first guess at the structure, which DFT may not use (8 atoms): 18 s on 4 vCPUs (Intel Xeon).", "r²SCAN single point, 9 runs (8 atoms): from 14 s (100 k-points, spin-polarised) to 31 s (480 k-points, spin-polarised, light settings) on 4 vCPUs (AMD EPYC), summing to 3.4 min.", "r²SCAN single point, 15 runs (spin-polarised): from 11 s (16 atoms, 240 k-points, light settings) to 55 s (32 atoms, 200 k-points, light settings) on 16 vCPUs, summing to 5.6 min.", "r²SCAN relaxation, 7 runs (spin-polarised): from 13 s (8 atoms, 400 k-points, 4 steps) to 60 s (16 atoms, 384 k-points, 5 steps) on 16 vCPUs, summing to 3.6 min.", "r²SCAN single point with band energies (8 atoms, 768 k-points, bands at 370 k-points, spin-polarised): 34 s on 16 vCPUs (AMD EPYC).", "Together these used 2.9 vCPU-hours."]}}